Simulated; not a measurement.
{"formula": "HfCuSiAs", "space_group": "P4/nmm", "property": "electric field gradients and quadrupole couplings", "method": {"name": "r²SCAN", "program": "dft", "known_error": "In our tests on 74 crystals, 83 quadrupole couplings of various elements lay typically 10% from the measured ones, and within 25% four times in five, though small ones can be far off."}, "notes": ["The gradients are for atoms at rest. Vzz is the tensor's principal value of largest size. A coupling is the size of eQVzz/h, for the isotope's tabulated quadrupole moment Q (Stone, IAEA, INDC(NDS)-0833, 2021).", "Spin–orbit coupling is left out, which can move the gradients at and beside Hf. In our tests it moved some heavy elements' by next to nothing, and Bi's in Bi₂Se₃ by over half."], "caution": "Some of these results are doubtful; see the notes after them.", "structure": {"origin_choice": 2, "cell": {"a": 3.622, "c": 9.674}, "sites": [["Hf", "2c", 0.25, 0.25, 0.2813], ["Cu", "2a", 0.75, 0.25, 0], ["Si", "2b", 0.75, 0.25, 0.5], ["As", "2c", 0.25, 0.25, 0.821]], "relaxed_in": "r²SCAN", "starting_structure": "a calculated one from the Materials Project"}, "values": {"sites": {"Hf": {"Vzz_1e21_V_per_m2": 4.25, "asymmetry": 0.0, "isotope": "177Hf", "quadrupole_coupling_size_MHz": 346, "highest_NQR_line_MHz": 74.1}, "Cu": {"Vzz_1e21_V_per_m2": 1.7, "asymmetry": 0.0, "Vzz_axis": "along c", "isotope": "63Cu", "quadrupole_coupling_size_MHz": 9.03, "highest_NQR_line_MHz": 4.52}, "Si": {"Vzz_1e21_V_per_m2": -5.27, "asymmetry": 0.0}, "As": {"Vzz_1e21_V_per_m2": 11.2, "asymmetry": 0.0, "isotope": "75As", "quadrupole_coupling_size_MHz": 84.2, "highest_NQR_line_MHz": 42.1}}}, "ground_state": {"method": "r²SCAN", "program": "dft", "energy_above_hull_meV_per_atom": 12, "magnetic_order": "none"}, "notes_on_the_results": {"notes": ["By Löwdin's projections, Cu's d orbitals hold 9.76 electrons, and dxy + dx²−y² − (dxz + dyz)/2 − dz² is +0.02, with z along the axis of Vzz. These counts move charge from anions to cations, so they compare only between sites with like neighbours, and to about 0.03 electron. A positive imbalance makes Vzz more positive, but uneven p orbitals, which aren't counted, often outweigh it.", "At Hf, Si and As, a coarser mesh of k-points may change the gradient by up to a quarter, or by 0.04 × 10²¹ V/m² where it is small."]}, "run_times": {"this_property": ["r²SCAN single point with electric field gradients (8 atoms, 3,072 k-points): 18 s on 16 vCPUs (Intel Xeon).", "r²SCAN single point with electric field gradients (8 atoms, 1,568 k-points): 21 s on 4 vCPUs (AMD EPYC).", "r²SCAN single point (8 atoms, 726 k-points): 20 s on 4 vCPUs (AMD EPYC).", "Together these used 7.5 vCPU-minutes."]}}